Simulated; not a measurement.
{"formula": "ZnAs2O4", "space_group": "P2_1/c", "property": "quasiparticle band gap", "method": {"name": "G₀W₀ from r²SCAN, without phonons or spin–orbit coupling, but for the values that name the coupling", "program": "dft", "known_error": "In our tests on 25 oxides such as SnO₂, CaO and LaAlO₃, G₀W₀ from r²SCAN missed 12 measured band gaps by 0.4 eV on average, either way, and lay 0.3 above 13 edges of absorption."}, "notes": ["For the gap with spin–orbit coupling, each band edge is moved as the coupling moves it in r²SCAN.", "Excitons absorb light below this gap: by some tens of meV in a covalent semiconductor, by up to several tenths of an eV in an oxide, and by 1 to 4 eV where molecular ions or separate groups, such as NO₂⁻ or VO₄³⁻, hold them.", "The DFT code gives the quasiparticle levels, and our own scripts extrapolate them in plane waves and k-points and interpolate them onto a denser mesh of k-points.", "Coordinates of k are in the reciprocal axes of the conventional cell."], "values": {"band_gap_eV": 5.78, "gap_type": "indirect", "valence_top_at": "Γ", "conduction_bottom_at": "near k = (0.37, 0.45, −0.12)", "least_direct_gap_eV": 5.93, "least_direct_gap_at": "near k = (0.37, 0.45, −0.18)", "numerical_error_eV": 0.08, "quasiparticle_weight_at_valence_top": 0.78, "quasiparticle_weight_at_conduction_bottom": 0.82, "gap_between_the_same_states_in_r²SCAN_eV": 3.99, "gap_between_the_same_states_with_bare_exchange_eV": 12.2, "band_gap_with_spin_orbit_eV": 5.78, "conduction_bottom_with_spin_orbit_at": "near k = (0.37, 0.46, −0.17)", "least_direct_gap_with_spin_orbit_eV": 5.92}, "structure": {"cell": {"a": 4.531, "b": 4.989, "c": 17.469, "beta": 91.07}, "sites": [["Zn", "4e", 0.2452, 0.0122, 0.2487], ["As", "4e", 0.0094, 0.7267, 0.0906], ["As", "4e", 0.4926, 0.7175, 0.9068], ["O", "4e", 0.0093, 0.2346, 0.8091], ["O", "4e", 0.1097, 0.6204, 0.9117], ["O", "4e", 0.3915, 0.6295, 0.0836], ["O", "4e", 0.496, 0.2372, 0.6936]], "relaxed_in": "r²SCAN+rVV10", "starting_structure": "a measured one from the Crystallography Open Database"}, "ground_state": {"method": "r²SCAN+rVV10", "program": "dft", "energy_above_hull_meV_per_atom": 0, "band_gap_eV": 3.95, "magnetic_order": "none"}, "notes_on_the_results": {"notes": ["G₀W₀ starts from r²SCAN without rVV10, whose gap on this structure is 3.98 eV.", "On 18 k-points, with the screening and the empty bands cut off at 100 eV, G₀W₀'s gap is an unconverged 5.46 eV. Extrapolating the mesh, from 9 and 18 points, changes that by −0.01 eV. Extrapolating the basis, by runs with harder PAW files and cutoffs of up to 260 eV on a coarser mesh, and by a remainder that is fitted to higher cutoffs in small cells, changes it by +0.33 eV. An edge lies between the mesh's points, where the correction is interpolated. The numerical error is about ±0.08 eV, mostly from the basis.", "Spin–orbit coupling changes r²SCAN's gap by under 0.02 eV.", "The remaining notes are on the crystal's structure and ground state.", "An estimate puts this formula's other structure higher. It rests on a stored DFT result in the DFT code's r²SCAN+D4, shifted by a fit to the scale of the DFT code's r²SCAN+rVV10. Only the shift depends on a structure that a learned potential relaxed."]}, "run_times": {"this_property": ["G₀W₀@r²SCAN quasiparticle energies with their ground state, 3 runs (28 atoms): from 14 s (9 k-points, 1,029 bands, 100 eV screening cutoff) to 2.0 min (4 k-points, 2,048 bands, 165 eV screening cutoff) on 16 vCPUs, summing to 2.8 min.", "G₀W₀@r²SCAN quasiparticle energies with their ground state, 2 runs (28 atoms): 45 s (18 k-points, 1,029 bands, 100 eV screening cutoff) and 1.7 min (4 k-points, 3,907 bands, 260 eV screening cutoff) on 60 vCPUs (AMD EPYC).", "G₀W₀@r²SCAN quasiparticle energies with their ground state (28 atoms, 4 k-points, 1,029 bands, 100 eV screening cutoff): 44 s on 4 vCPUs (Intel Xeon).", "r²SCAN+rVV10 single point with band energies (28 atoms, 24 k-points, bands at 9 k-points): 11 s on 4 vCPUs (AMD EPYC 9R45).", "r²SCAN single point, 2 runs (28 atoms): 12 s (24 k-points) and 58 s (96 k-points) on 4 vCPUs (Intel Xeon).", "r²SCAN single point with band energies, 3 runs (28 atoms, 24 k-points): from 66 s (bands at 51 k-points) to 98 s (bands at 32 k-points) on 4 vCPUs, summing to 4.0 min.", "r²SCAN+SOC single point with band energies (28 atoms, 24 k-points, with a search for the band edges over many further k-points): 23 s on 16 vCPUs (AMD EPYC).", "r²SCAN single point with band energies (28 atoms, 24 k-points, bands at 3 k-points): 14 s on 4 vCPUs (AMD EPYC).", "r²SCAN+rVV10 single point with band energies (28 atoms, 24 k-points, bands at 3 k-points): 15 s on 4 vCPUs (AMD EPYC).", "Together these used 3.7 vCPU-hours."]}}